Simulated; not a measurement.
{"formula": "CdSiP2", "space_group": "I-42d", "property": "the electronic and static permittivities, Born charges and optical vibrations at Γ", "method": {"name": "a repeat of the dielectric response, starting from the crystal as relaxed in r²SCAN", "program": "VASP 6.6.1", "run_in": "r²SCAN", "the_first_calculation_was_run_in": "r²SCAN", "as_run": ["VASP calculated the response to a field from finite fields, and the vibrations at Γ from displacements in r²SCAN, for the crystal as our DFT code relaxed it."], "by_quantity": ["birefringence: r²SCAN, of the electrons alone, at long wavelengths; in size", "refractive index: r²SCAN, of the electrons alone, at long wavelengths"], "the_first_calculation_in_general": "Perturbation theory gives the electronic permittivity and, except in most magnets, the Born charges. Where it can't take the ground state's functional, another stands in. Harmonic vibrations give the ions' part. Against measurements, r²SCAN's electronic permittivity was typically 5% off (HSE06's 2%), at worst 31% high or 66% low, and the top frequency 3%. Across 120 crystals, r²SCAN's static permittivity was typically 4% off below 20, and 21% above. Our DFT code gives the electrons' response and force constants. A repeat uses VASP. Our own scripts take slopes where runs give only forces or Berry phases, impose symmetry and sum rules, find the modes, and apply Gonze and Lee's formulas.", "caveats": ["VASP's response to a field is on a fixed k-mesh, and unlike our DFT code's has no test of its own error."]}, "notes": ["VASP calculated the response to a field from finite fields, and the vibrations at Γ from displacements in r²SCAN, for the crystal as our DFT code relaxed it.", "VASP's response to a field is on a fixed k-mesh, and unlike our DFT code's has no test of its own error. We set its finite fields up to 2.5 times as strong as those from which VASP warns of tunnelling."], "values": {"electronic_permittivity": 9.51, "static_permittivity": 12.0, "refractive_index": 3.084, "birefringence": 0.043, "lowest_optical_vibration_at_Γ_in_cm⁻¹": 70, "highest_vibration_at_Γ_without_the_longitudinal_shift_in_cm⁻¹": 477, "highest_vibration_at_Γ_with_the_longitudinal_shift_in_cm⁻¹": 502}, "structure": {"cell": {"a": 5.694, "c": 10.482}, "sites": [["Cd", "4a", 0, 0, 0], ["Si", "4b", 0, 0, 0.5], ["P", "8d", 0.2962, 0.25, 0.125]], "relaxed_in": "r²SCAN", "starting_structure": "a calculated one from the Open Quantum Materials Database"}, "notes_on_the_results": {"notes": ["Electronic permittivity ε∞, with the ions held: 9.60 in the plane of a and b and 9.34 along c, with a mean of 9.51. Well below the gap and above the vibrations, the mean gives a refractive index of 3.084, and the birefringence is 0.043, with the lower index for a field along c.", "Born charges in e, as means over directions: Cd +2.02 (principal values +1.69, +2.18 and +2.18), Si +2.33, P −2.17 (principal values −2.50, −2.16 and −1.85).", "Static permittivity, with the ions free and the cell held: 12.2 in the plane of a and b and 11.7 along c, with a mean of 12.0. Of the 2.53 that the ions add to the mean, 0.62 comes from the vibration at 477 cm⁻¹ (kinetic energy 53% Si and 47% P), 0.58 from that at 154 cm⁻¹ (36% Cd, 34% P and 30% Si) and 0.39 from that at 296 cm⁻¹ (85% P). The lowest vibration that adds 0.1 or more is at 110 cm⁻¹ (38% Cd, 33% Si and 29% P), and adds 0.10. The polar vibrations' mean frequency, weighted by what each adds and taken over inverse squares, is 230 cm⁻¹. That leaves out those under 110 cm⁻¹, which together add only 0.03.", "Optical vibrations at Γ, without the longitudinal shift, in cm⁻¹: 70* (×2), 88, 110*, 154* (×2), 250* (×2), 279* (×2), 295, 296*, 315, 322, 382, 441, 446* (×2), 477* (×2), 477*. Those marked * are infrared-active. The lowest one's kinetic energy is 83% Cd and 15% P, and the highest one's 55% P and 45% Si. With the field that a long polar wave brings, the highest frequency in any direction is 502 cm⁻¹, and that vibration's kinetic energy is 55% Si and 45% P."]}, "run_times": {"this_calculation": ["VASP, r²SCAN finite-field permittivity and Born charges with their ground state (8 atoms, 5×5×5 k-mesh): 29 min on 16 vCPUs (AMD EPYC).", "VASP, r²SCAN forces in one displaced cell for Γ phonons, 7 runs (8 atoms, 5×5×5 k-mesh): 52 s to 2.0 min each on 16 vCPUs, summing to 10 min.", "Together these used 10 vCPU-hours."]}}